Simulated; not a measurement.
{"formula": "Ba3Ti2VO8", "space_group": "P-3m1", "property": "dielectric response", "method": {"name": "r²SCAN+U (U = 1.4 eV on Ti and 1 eV on V) finite displacements for the vibrations and the Born charges, by forces and Berry phases, and HSE06 perturbation theory for the electronic permittivity, at 0 K, in its magnetic order and averaged over that order's domains", "program": "dft", "known_error": "In our tests of this method on magnetic insulators in which HSE06 gave a value, most of them with a U, the electronic permittivity was typically 5% from the measured one (12 crystals, whose mean errors reached 10%), and the static one typically 7% (15, many measured at room temperature, whose mean errors reached 21%)."}, "notes": ["Perturbation theory here doesn't take r²SCAN with spin, so the electronic permittivity is HSE06's, on the same structure.", "The indices and the reflectance, at normal incidence, hold well below the gap and above the vibrations, and the polarisability is by Clausius and Mossotti's relation. A single permittivity is a mean over directions, and the single index and the reflectance follow from the mean electronic permittivity. The principal indices are listed lowest first, and the birefringence is their spread.", "Tensors have x along a and y in the plane of a and b, and a Born tensor is that of the atom at its site's listed position, with a row for each direction of the field. An element's sites are numbered in the structure's order.", "The listed frequencies are harmonic, at Γ and transverse, with each degenerate set given once, and a negative one is imaginary. Stability away from Γ wasn't calculated.", "The remaining notes are on the crystal's structure and ground state.", "In our tests on oxides, the gap in r²SCAN with a U missed measured ones by 0.5 eV on average, and was about as often too wide as too narrow.", "r²SCAN+U can choose the wrong magnetic order, or give one to a crystal that really has none."], "caution": "Some of these results are doubtful; see the notes after them.", "values": {"static_permittivity": null, "electronic_permittivity": 4.04, "ionic_permittivity": null, "refractive_index": 2.01, "principal_refractive_indices": [1.989, 1.989, 2.055], "birefringence": 0.066, "reflectance_below_the_gap": 0.113, "electronic_polarisability_Å3_per_formula_unit": 26.2, "static_permittivity_tensor": null, "electronic_permittivity_tensor": [[3.96, 0, 0], [0, 3.96, 0], [0, 0, 4.22]], "born_charges_e": [{"site": "Ba1", "mean": 2.75, "tensor": [[2.64, 0, 0], [0, 2.64, 0], [0, 0, 2.98]]}, {"site": "Ba2", "mean": 2.86, "tensor": [[2.68, 0, 0], [0, 2.68, 0], [0, 0, 3.2]]}, {"site": "Ti", "mean": 3.75, "tensor": [[3.48, 0, 0], [0, 3.48, 0], [0, 0, 4.27]]}, {"site": "V", "mean": 1.87, "tensor": [[1.82, 0, 0], [0, 1.82, 0], [0, 0, 1.96]]}, {"site": "O1", "mean": -2.39, "tensor": [[-1.32, 0, 0], [0, -1.32, 0], [0, 0, -4.52]]}, {"site": "O2", "mean": -2.17, "tensor": [[-2.72, 0.63, -0.61], [0.63, -2.0, 0.35], [-0.46, 0.26, -1.81]]}], "infrared_active_frequencies_cm-1": [-74, 97, 99, 137, 165, 256, 292, 309, 342, 378, 683, 739, 795], "permittivity_that_each_adds": null, "other_optical_frequencies_cm-1": [91, 108, 124, 135, 163, 183, 236, 301, 354, 400, 691, 771, 779], "highest_polar_longitudinal_frequency_cm-1": 898}, "structure": {"cell": {"a": 5.8, "c": 7.472}, "sites": [["Ba", "1a", 0, 0, 0], ["Ba", "2d", "1/3", "2/3", 0.3502], ["Ti", "2d", "1/3", "2/3", 0.7807], ["V", "1b", 0, 0, 0.5], ["O", "2d", "1/3", "2/3", 0.0187], ["O", "6i", 0.1666, 0.8334, 0.6811]], "relaxed_in": "r²SCAN+U (U = 1.4 eV on Ti and 1 eV on V)", "starting_structure": "a calculated one from the Alexandria database"}, "ground_state": {"method": "r²SCAN+U", "program": "dft", "energy_above_hull_meV_per_atom": 26, "magnetic_order": "antiferromagnetic"}, "notes_on_the_results": {"notes": ["The static permittivity is too unsure to count as a result. A vibration at Γ is imaginary, at 74i cm⁻¹, so in r²SCAN+U the crystal would distort, unless zero-point motion or heat holds it. The ions' response holds only at a minimum. Moving the atoms along the vibration at 74i cm⁻¹ would lower the space group to Cm or C2, or further, depending on how its components are combined. From the electrons and the real vibrations alone, the static permittivity would be 10.6 in the plane of a and b and 12.6 along c, with a mean of 11.3. That leaves out a polar vibration that came out imaginary or at zero, so a real crystal's value may be far higher for a field along that vibration's dipole.", "The lowest optical vibration's kinetic energy is 69% O and 30% Ba, and the highest one's 91% O.", "By site, the lowest vibration's kinetic energy is 64% O1 and 30% Ba1.", "The structure's symmetry forbids piezoelectricity.", "For comparison, the crystal was relaxed again and calculated wholly in PBEsol, with a U of 2.4 eV on V. Its volume there is 2.8% smaller. Its gap on the k-mesh is then 2.05 eV. That gives a mean electronic permittivity of 4.89 and no firm static one, with the lowest vibration at 80i cm⁻¹. That relaxation, and any run in PBEsol with phonons or Berry phases, count in this record's times, but not in its values.", "The remaining notes are on the crystal's structure and ground state.", "The lowest calculated mixture of competing phases rests on the fitted energy of V, with which that metal's compounds are usually off by 0.1 eV for each of its atoms, and seldom by over 0.3. Alloys and other metal-rich compounds of V are left out in r²SCAN+U, and one of them might lower the mixture."]}, "run_times": {"this_property": ["r²SCAN+U finite-difference Γ-point phonons with their ground state (28 atoms, 45 k-points, spin-polarised): 7.7 min on 16 vCPUs (AMD EPYC).", "r²SCAN+U single point with Berry-phase polarisation, 27 runs (28 atoms, 5×5×5 k-mesh, spin-polarised): 35 s to 4.3 min each on 16 vCPUs, summing to 47 min.", "HSE06 single point (28 atoms, 12 k-points, spin-polarised): 72 s on 16 vCPUs (Intel Xeon).", "HSE06 DFPT permittivity and Born charges with their ground state (28 atoms, 12 k-points, spin-polarised): 19 min on 32 vCPUs (Intel Xeon).", "PBEsol+U single point (28 atoms, 24 k-points, spin-polarised): 22 s on 4 vCPUs (AMD EPYC).", "PBEsol+U single point (28 atoms, 108 k-points, spin-polarised): 21 s on 16 vCPUs (AMD EPYC).", "PBEsol+U relaxation (28 atoms, 24 k-points, spin-polarised, 5 steps): 14 s on 16 vCPUs (AMD EPYC).", "PBEsol+U single point with band energies, 3 runs (28 atoms, 108 k-points, spin-polarised): from 13 s (bands at 15 k-points) to 37 s (bands at 75 k-points) on 16 vCPUs (AMD EPYC), summing to 85 s.", "PBEsol+U DFPT Γ-point phonons, permittivity and Born charges with their ground state (28 atoms, 45 k-points, further k-points of its own for the field's response, spin-polarised): 3.3 min on 16 vCPUs (Intel Xeon).", "Together these used 27 vCPU-hours."]}}